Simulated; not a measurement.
{"what": "the O 1s XPS line, atom by atom", "series": ["the O 1s line in this stack, by the atom's bonds and depth, with typical atoms of the commonest and the most unlike bondings", "the core lines of SiO₂ on Si(110) and of stacks of the same bonding, by the channel's share of Ge"], "stack": "SiO₂ on strained Si₀.₇₅Ge₀.₂₅(110)", "model": "The clean cell has 231 atoms and is 10.9 × 11.5 Å in the plane. It repeats 19 Å of Si₀.₇₅Ge₀.₂₅ and 12 Å of amorphous SiO₂, with no vacuum. In the plane the Si₀.₇₅Ge₀.₂₅ has r²SCAN's lattice constant of Si (a = 5.444 Å). The alloy has its share of Ge in each plane, at random, but its atoms that bond to the film's anions are all Si, and so are those that bear H. Its band edges are those of a 16-atom cell, which in r²SCAN lay within 0.06 eV (about 10% of the gap) of the mean of six random 64-atom ones. The film is one small, fully bonded network of about 2.3 g/cm³, which stands in for the glass. The channel's atoms with one, two and three bonds to O number 10, 1 and 0 at interface 1, and 10, 0 and 0 at interface 2. The cell has the bonds of a model of SiO₂ on Si(110). That is one of 48 networks that were annealed by switching bonds under a model of springs, with six H atoms on chosen sorts of site. The learned potential PET-MAD relaxed the lowest, and r²SCAN chose among eight for a low energy, a clean gap, a small field in the channel and a usual density. The cell was aged until 47 anneals and pushes with PET-MAD proposed nothing that r²SCAN put 0.01 eV lower. r²SCAN then relaxed its atoms and its period. A real interface has many local structures, and this is only one.", "method": "XPS binding energies by ΔSCF in VASP 6.6.1, with plane waves to 420 eV and PAW potentials, in the screened hybrid HSE06, the meta-GGA r²SCAN and the GGA PBEsol, each self-consistent. A binding energy is the total energy with one core electron taken from one atom, less the ground state's, with the atoms held. The valence electrons relax about the hole. The hole is spherical and has no spin, and the other core electrons are frozen, so there are no multiplets, spin–orbit splittings, satellites or widths. The structures were relaxed beforehand in our DFT code's HSE06. The runs have the one k-point (¼, ¼, ¼). The electron leaves the cell, and the hole's periodic images are removed by this study's own solution of Komsa and Pasquarello's model, with the layers' calculated optical permittivities. That leaves a lone hole at its nearest interface, with the thick layer on each side going on for ever, and with any layer of under 8.5 Å between them as it is. No layer has free carriers. The PAW files are Ge_d_GW, H, O and Si_GW. VASP's warning from BRMIX comes once, as a charged cell's run starts from neutral atoms' densities, and is harmless there. Where mixing didn't settle, a run went on by direct minimisation, and any error from FEXCP is that first try's.", "known_errors": "Against measurements, this study's HSE06 values (r²SCAN's at metals) were off on average by 0.32 eV (28.4%) in 55 shifts of atoms at interfaces or defects (with the right sign in 50 of the 51 of 0.3 eV or more), 0.33 eV (12.1%) in 16 shifts between layers (with the right sign in 16 of the 16 of 0.3 eV or more) and 0.42 eV (42% of a typical shift of 1 eV) in 38 lines counted from another element's or from a metal's Fermi level. Our marks are 25% with nine right signs in ten for each of the first two groups, and 0.5 eV for the third. By those, the first misses. Without GeO₂'s values, whose miss led us to change Ge's PAW file, the first group was 0.29 eV (26.6%) off, and the first misses. 49 more measured values have no calculated one. A measured peak's assignment to a bonding is itself often inferred, and some were measured on another shell, as Ga's and Ge's 3d. Of the shifts in the first two groups, O's 12 were 0.50 eV (32.1%) off. As a test of the frozen core, HSE06's shifts between gas molecules were set against all-electron ΔSCF in PySCF: O 1s was, on average over 15 shifts, 0.02 eV (1%) off. In r²SCAN, a cell of twice the area moved six shifts in three clean stacks by up to 0.04 eV (4% of a shift of 1 eV), and a 4 × 4 mesh of k-points by up to 0.01. A shift between two layers includes this model's interface dipole. Its error can only be judged from the band offsets, which have the functional's own error too.", "conventions": "A shift is positive where the binding energy is higher, and counts from a layer's mean line in the clean stack: O 1s from that of the amorphous SiO₂. A mean line is that of the layer's regular inner atoms, with their mean initial state and the mean screening of up to three of them. A shift's initial-state part is that of the core's Kohn–Sham level in the ground state, and its final-state part is the rest, which comes from how the hole is screened. Each binding energy is calculated as a difference from the same line in a gas, and put on an absolute scale by the measured O 1s at 539.9 eV in H₂O (as given in Huang, J. Chem. Theory Comput., 20, 7990, 2024). A shift uses no measured value. The valence edge of Si₀.₇₅Ge₀.₂₅ is its bulk's, at the layer's middle in the clean stack, in each functional's own bands, and a crystal's includes spin–orbit coupling. Its distance from this cell's last filled level is our DFT code's, with r²SCAN's for PBEsol. A measurement from the Fermi level is higher by that level's height over the edge. An IAO charge is an atom's charge in our DFT code's intrinsic atomic orbitals, in HSE06, without the hole. Atoms keep their numbers in the clean stack. A depth counts from the plane that divides two layers, which an interface's own atoms can lie on either side of. Both interfaces are strained Si₀.₇₅Ge₀.₂₅(110) under SiO₂.", "mean_lines": [{"line": "O 1s", "layer": "amorphous SiO₂", "inner_atoms": 34, "of_which_a_hole_counts_in_the_mean": 3, "shift_eV": "the zero", "O 1s binding energy from the valence edge of Si₀.₇₅Ge₀.₂₅, eV": {"HSE06": 532.33, "r²SCAN": 532.63, "PBEsol": 532.78}, "standard_deviation_of_their_initial_state_shifts_in_PBEsol_eV": 0.12, "slope_of_the_layer's_initial_state_shifts_along_z_in_PBEsol_eV_per_nm": 0.03, "part of the line that is screening by the other layers, in the continuum model, eV": -0.22}], "atoms_with_a_hole": [{"atom": "O197", "place": "0.5 Å into the amorphous SiO₂ from interface 1", "bonds_angstrom": {"Si154": 1.62, "Si109": 1.644}, "bond_angles_degrees": [151], "iao_charge": -0.91, "O 1s shift, eV": {"HSE06": -0.96, "r²SCAN": -0.98, "PBEsol": -0.98}, "parts_of_PBEsol's_shift_eV": {"initial_state": 0.06, "final_state": -1.04}}, {"atom": "O165", "place": "5.1 Å into the amorphous SiO₂ from interface 1", "bonds_angstrom": {"Si131": 1.622, "Si150": 1.625}, "bond_angles_degrees": [121], "iao_charge": -0.93, "O 1s shift, eV": {"HSE06": -0.06, "r²SCAN": -0.07, "PBEsol": -0.08}, "parts_of_PBEsol's_shift_eV": {"initial_state": -0.08, "final_state": 0.0}}, {"atom": "O128", "place": "5.7 Å into the amorphous SiO₂ from interface 1", "bonds_angstrom": {"H129": 0.956, "Si140": 1.614}, "bond_angles_degrees": [123], "iao_charge": -0.85, "O 1s shift, eV": {"HSE06": 0.31, "r²SCAN": 0.31, "PBEsol": 0.25}, "parts_of_PBEsol's_shift_eV": {"initial_state": -0.26, "final_state": 0.51}}, {"atom": "O206", "place": "5.9 Å into the amorphous SiO₂ from interface 1", "bonds_angstrom": {"Si158": 1.622, "Si141": 1.627}, "bond_angles_degrees": [131], "iao_charge": -0.92, "O 1s shift, eV": {"HSE06": 0.08, "r²SCAN": 0.06, "PBEsol": 0.07}, "parts_of_PBEsol's_shift_eV": {"initial_state": 0.05, "final_state": 0.02}}, {"atom": "O201", "place": "5.5 Å into the amorphous SiO₂ from interface 2", "bonds_angstrom": {"Si149": 1.618, "Si138": 1.628}, "bond_angles_degrees": [145], "iao_charge": -0.91, "O 1s shift, eV": {"HSE06": 0.14, "r²SCAN": 0.13, "PBEsol": 0.14}, "parts_of_PBEsol's_shift_eV": {"initial_state": 0.16, "final_state": -0.02}}], "agreement_of_the_functionals_on_those_shifts": {"margin": 0.1, "all methods": {"on_each_atom's_sign": {"agree": 3, "disagree": 0, "too_close_to_tell": 2}, "on_each_pair's_order": {"agree": 9, "disagree": 0, "too_close_to_tell": 1}}, "r²SCAN against HSE06": {"on_each_atom's_sign": {"agree": 3, "disagree": 0, "too_close_to_tell": 2}, "on_each_pair's_order": {"agree": 9, "disagree": 0, "too_close_to_tell": 1}, "mean_difference": -0.012, "mean_absolute_difference_as_percent_of_the_mean_size": 3.9, "mean_absolute_difference_in_changes_between_atoms_as_percent_of_their_mean_size": 1.8}, "PBEsol against HSE06": {"on_each_atom's_sign": {"agree": 3, "disagree": 0, "too_close_to_tell": 2}, "on_each_pair's_order": {"agree": 9, "disagree": 0, "too_close_to_tell": 1}, "mean_difference": -0.022, "mean_absolute_difference_as_percent_of_the_mean_size": 7.1, "mean_absolute_difference_in_changes_between_atoms_as_percent_of_their_mean_size": 4.7}}, "PBEsol's initial-state shifts of all the O atoms, with no hole": [{"layer": "amorphous SiO₂", "bonded_to": "one H and one Si", "atoms": 1, "mean_eV": -0.26}, {"layer": "amorphous SiO₂", "bonded_to": "two Si", "atoms": 72, "mean_eV": 0.02, "range_eV": [-0.22, 0.22]}], "median minutes for one hole on 32 CPUs, with each functional starting from the last one's orbitals": {"PBEsol": 4.0, "r²SCAN": 4.9, "HSE06": 23.9}, "run_times": ["single points of the ground state in VASP, in PBEsol, then r²SCAN, then HSE06 (231 atoms): 2,427 s on 32 vCPUs (AMD EPYC).", "single points with a core hole in VASP, in PBEsol, then r²SCAN, then HSE06, 5 runs (231 atoms): 1,522 to 2,407 s each on 32 vCPUs (AMD EPYC)."]}